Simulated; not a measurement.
{"formula": "TlCeCu2F8", "space_group": "I422", "property": "a calculation that gave no result", "of": {"calculation": "harmonic phonons", "settings": {"functional": "r2SCAN+U", "listed": true}}, "method": {"name": "harmonic phonons, for the crystal as relaxed in r²SCAN+U (U = 1 eV on Ce)", "program": "dft"}, "notes": ["The remaining notes are on the crystal's structure and ground state.", "r²SCAN+U can choose the wrong magnetic order, or give one to a crystal that really has none."], "caution": "The crystal's structure or ground state is in some doubt; see the notes after the results.", "structure": {"cell": {"a": 5.909, "c": 10.501}, "sites": [["Tl", "2a", 0, 0, 0], ["Ce", "2b", 0, 0, 0.5], ["Cu", "4d", 0, 0.5, 0.25], ["F", "16k", 0.1325, 0.3081, 0.6257]], "relaxed_in": "r²SCAN+U (U = 1 eV on Ce)", "starting_structure": "a calculated one, made by putting other elements into a structure from the Materials Project or the Crystallography Open Database and relaxing it with the learned potential PET-OMat"}, "ground_state": {"method": "r²SCAN+U", "program": "dft", "energy_above_hull_meV_per_atom": 39, "magnetic_order": "ferrimagnetic", "kind_of_order_is_decided_in_this_method": false}, "notes_on_the_results": {"notes": ["The spectrum isn't settled, since with the k-points and the smearing of the runs for the forces, and no atom moved, a moment ended 1.4 μB from its value in the relaxed crystal.", "The remaining notes are on the crystal's structure and ground state.", "The magnetic order is undecided, since the lowest states are too close to rank with confidence.", "The gap depends on the order: in r²SCAN+U and on the same k-points, another state, with opposed spins and no net moment, has a gap that is 0.08 eV wider.", "An order of the f orbitals shifts atoms by up to 0.03 Å, which is averaged out in the structure that is given.", "The crystal has moments on Cu, which has no U, and in our tests on such compounds so narrow a gap in r²SCAN+U was typically a seventh of HSE06's."]}, "run_times": {"this_calculation": ["r²SCAN+U single point (12 atoms, 384 k-points, spin-polarised): 6.9 min on 16 vCPUs (Intel Xeon)."]}}